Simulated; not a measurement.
{"material": "amorphous Al₂Be₂O₅ on monolayer MoS₂", "family": "amorphous insulators on monolayer channels", "design": {"channel": "MoS2", "host": "Al", "guest": "Be", "share": 0.5, "nitrogen": 0}, "what": "one periodic stack of amorphous Al₂Be₂O₅ and monolayer MoS₂, with two interfaces", "formula": "Al32Be32Mo12H8O84S24", "method": "A stack is periodic, with one perfect trigonal prismatic sheet of 12 formula units between the two faces of a film of the insulator. The film was melted and quenched alone by the learned potential PET-MAD, with every mass set to 25 u, and four hydrogens on each face, which extra anions balance (two H₂O in an oxide). Restraints kept it within 21 Å, the anions apart, and each hydrogen on an anion near its face. That potential, with D3's dispersion, laid the sheet on the film and set the stack's height. Then r²SCAN+rVV10 relaxed its atoms for up to about eight steps at Γ, and r²SCAN at one other k-point lined up the sheet and the film's middle by the potentials at their atoms. The insulator's edges are medians over 6 cells of the glass alone, which PET-MAD quenched and r²SCAN relaxed. They are from PBE0 with 1/ε∞ of exact exchange, in one snapshot of PET-MAD's zero-point and 300 K vibrations. The sheet is cut from the 2H crystal, as r²SCAN+rVV10 relaxes that. Its edges are the free sheet's in HSE06, each moved as spin–orbit coupling moves r²SCAN's. The code is our DFT code, but for the crystal, the spin–orbit shifts and the glass's ε∞, which are VASP's.", "check_against_measurements": {"summary": "This method failed its check, against 20 barriers for holes by photoemission on MoS₂ and WS₂ of one or more layers. A change of insulator was 1.31 eV off (root mean square), where 0.5 was allowed and predicting no change gives 1.28. The values were 1.0 eV off, and the worst, one each of TiO₂ and ZnO, 2.5 eV. Three changes of channel on silica were 0.95 eV off, against 0.57. Six conduction edges by internal photoemission were from 0.4 eV too low to 1.4 eV too high. These figures are from before hydrogen was tethered to the anions in the melt. The channel's gap, which the barrier for electrons subtracts, is unchecked, as are the density, the permittivity and the bonds.", "properties": {}}, "caveats": ["The barriers rest on the dipoles of the film's faces, which the potential and the assumed amount of hydrogen set, and the standard errors leave that out. The potential feels no long-range field, and nothing keeps a film unpolarised. So a stack's barriers are for the film's middle, between faces whose own can differ by 2 eV. An insulator that is grown on a sheet may meet it quite differently, and its screening of the sheet's gap isn't included.", "A stack has a gap if r²SCAN gives it over 0.3 eV at its one k-point. The others are averaged in, and the mean is unsound if they are the majority.", "By our own rule, a cell is partly crystallised if its cations' strongest Bragg peak is over half a perfect crystal's. Glassy ones have 0.15 to 0.4 of it, and some lie between.", "The hybrid's gaps of these glasses can miss those of real films by about 2 eV either way. Silica's is 9.9 eV against a measured 8.9 (Afanas'ev and Stesmans, 2000).", "The quick quench leaves defects in some films, such as molecules of water, or silicon with under four anions."], "against_photoemission": "This very pair wasn't compared. In the check's Al₂O₃ on monolayer MoS₂, the insulator's conduction edge over the channel's valence edge is 0.31 eV above one group's measured value, and the barrier for holes is 0.61 eV below one group's measured value. In the check's Al₂O₃ on multilayer MoS₂, the barrier for holes is within 0.1 eV of the median of 2 series of measurements (whose values span 0.0 eV). In the check's Al₀.₅₇Hf₀.₄₃O₁.₇₂ on multilayer MoS₂, the barrier for holes is 0.18 eV below one group's measured value. In the check's Al₀.₇₁Hf₀.₂₉O₁.₆₅ on multilayer MoS₂, the barrier for holes is 0.25 eV below one group's measured value. This design may miss by another amount.", "this_stack": {"electron_barrier_ev": 3.175, "hole_barrier_ev": 2.399, "r2scan_gap_at_one_k_point_ev": 2.126}, "mean_of_all_stacks": {"electron_barrier_ev": 2.913, "hole_barrier_ev": 2.667, "percent_with_a_gap": 100.0}, "partly_crystallised": false, "strongest_bragg_peak_of_the_cations": 0.189, "closest_pair_across_without_hydrogen": {"atoms": "S–O", "angstrom": 3.04}, "hydrogens_on_no_anion": 0, "oxygens_with_two_or_more_hydrogens": 1, "quench_ps": 14.7, "structure_from_learned_potential": {"lattice_angstrom": [[11.0, 0.0, 0.0], [-5.5, 9.526, 0.0], [0.0, 0.0, 25.726]], "sites_fractional": [["Mo", 0.1581, 0.667, 0.0647], ["S", 0.8254, 0.334, 0.0045], ["S", 0.8254, 0.3348, 0.1254], ["Mo", 0.3254, 0.0011, 0.0649], ["S", 0.9916, 0.6669, 0.0042], ["S", 0.9917, 0.6671, 0.1246], ["Mo", 0.1581, 0.168, 0.0649], ["S", 0.8229, 0.8349, 0.0057], ["S", 0.825, 0.8341, 0.126], ["Mo", 0.3249, 0.5007, 0.0652], ["S", 0.9912, 0.1671, 0.0049], ["S", 0.9924, 0.1686, 0.1257], ["Mo", 0.4919, 0.8343, 0.0653], ["S", 0.1585, 0.5006, 0.0045], ["S", 0.1581, 0.5012, 0.1254], ["Mo", 0.492, 0.3345, 0.0649], ["S", 0.1581, 0.0011, 0.0045], ["S", 0.1572, 0.0004, 0.1248], ["Mo", 0.6576, 0.667, 0.0656], ["S", 0.3251, 0.3347, 0.0047], ["S", 0.3251, 0.3343, 0.1253], ["Mo", 0.8249, 0.0015, 0.0658], ["S", 0.4916, 0.6677, 0.0049], ["S", 0.4911, 0.6675, 0.1258], ["Mo", 0.659, 0.1679, 0.0651], ["S", 0.3257, 0.8342, 0.0046], ["S", 0.3244, 0.8343, 0.1253], ["Mo", 0.8253, 0.5005, 0.0648], ["S", 0.4925, 0.1681, 0.0045], ["S", 0.4924, 0.1682, 0.1252], ["Mo", 0.9906, 0.8331, 0.0648], ["S", 0.6588, 0.5016, 0.0047], ["S", 0.659, 0.5005, 0.1256], ["Mo", 0.9917, 0.3341, 0.0651], ["S", 0.6587, 0.0009, 0.005], ["S", 0.658, 0.0015, 0.1258], ["Be", 0.0214, 0.1676, 0.5898], ["Be", 0.0283, 0.3039, 0.4363], ["Al", 0.537, 0.7672, 0.6395], ["Al", 0.4346, 0.7794, 0.4199], ["O", 0.4351, 0.8431, 0.6612], ["O", 0.8309, 0.9632, 0.4096], ["O", 0.4492, 0.0974, 0.6188], ["Be", 0.2388, 0.4628, 0.4181], ["Al", 0.4922, 0.1793, 0.4756], ["O", 0.3429, 0.2096, 0.4793], ["Al", 0.4291, 0.4628, 0.6857], ["Al", 0.8815, 0.7954, 0.8354], ["O", 0.4879, 0.5898, 0.8016], ["O", 0.5302, 0.4033, 0.8294], ["Be", 0.8713, 0.4833, 0.424], ["O", 0.4156, 0.0197, 0.5182], ["Be", 0.8267, 0.5874, 0.2714], ["Be", 0.0587, 0.9575, 0.5931], ["O", 0.2958, 0.8343, 0.4085], ["Be", 0.2455, 0.2971, 0.3753], ["O", 0.6332, 0.3272, 0.6694], ["O", 0.4523, 0.3387, 0.2564], ["Be", 0.537, 0.5164, 0.5662], ["Al", 0.8308, 0.8016, 0.6513], ["O", 0.1567, 0.6016, 0.6611], ["Al", 0.8741, 0.0608, 0.483], ["Be", 0.2812, 0.9534, 0.5537], ["Al", 0.1101, 0.3822, 0.5359], ["Al", 0.187, 0.9362, 0.7646], ["O", 0.263, 0.4481, 0.7007], ["O", 0.5653, 0.9438, 0.5667], ["O", 0.882, 0.075, 0.555], ["O", 0.8813, 0.9422, 0.806], ["O", 0.7339, 0.8487, 0.3123], ["O", 0.8377, 0.463, 0.4801], ["O", 0.2275, 0.19, 0.3324], ["Be", 0.4292, 0.3823, 0.467], ["Al", 0.0862, 0.3903, 0.6773], ["Be", 0.2388, 0.1767, 0.7887], ["O", 0.7282, 0.8803, 0.4992], ["O", 0.4362, 0.4845, 0.5137], ["O", 0.5655, 0.4766, 0.7307], ["Be", 0.9694, 0.9425, 0.4262], ["O", 0.3813, 0.0474, 0.3258], ["O", 0.8888, 0.8233, 0.7147], ["O", 0.4767, 0.4238, 0.6201], ["O", 0.2888, 0.609, 0.39], ["Al", 0.1507, 0.6403, 0.593], ["O", 0.8625, 0.7662, 0.4361], ["O", 0.2591, 0.317, 0.8001], ["Al", 0.7175, 0.7953, 0.4405], ["Be", 0.9649, 0.9337, 0.7575], ["O", 0.5173, 0.3284, 0.3468], ["O", 0.7098, 0.1437, 0.337], ["O", 0.9718, 0.3849, 0.3215], ["O", 0.01, 0.6183, 0.4068], ["Be", 0.4017, 0.4294, 0.8158], ["O", 0.9591, 0.5539, 0.5921], ["O", 0.5754, 0.3852, 0.4545], ["Al", 0.7954, 0.3333, 0.3261], ["O", 0.1767, 0.0056, 0.5536], ["Al", 0.1406, 0.1559, 0.6877], ["O", 0.8972, 0.7821, 0.9001], ["O", 0.7621, 0.3951, 0.3845], ["O", 0.9745, 0.6653, 0.2428], ["O", 0.0335, 0.0547, 0.4694], ["O", 0.1458, 0.244, 0.5466], ["O", 0.9358, 0.3465, 0.5366], ["Be", 0.9601, 0.2526, 0.7524], ["Al", 0.1707, 0.6686, 0.3767], ["Al", 0.0559, 0.0429, 0.3252], ["O", 0.2998, 0.0743, 0.2381], ["O", 0.297, 0.0765, 0.8065], ["O", 0.5177, 0.6742, 0.5812], ["O", 0.8824, 0.6956, 0.3264], ["Al", 0.9536, 0.7351, 0.3876], ["O", 0.1215, 0.0559, 0.7458], ["Al", 0.1827, 0.1334, 0.5105], ["O", 0.9428, 0.1126, 0.3265], ["Be", 0.6989, 0.455, 0.4952], ["O", 0.1147, 0.3154, 0.3843], ["O", 0.2622, 0.8096, 0.569], ["Be", 0.778, 0.9855, 0.7893], ["Be", 0.4161, 0.871, 0.5309], ["O", 0.6103, 0.0941, 0.6974], ["Be", 0.8204, 0.3139, 0.4957], ["Al", 0.6355, 0.0701, 0.7618], ["O", 0.4143, 0.7601, 0.4904], ["O", 0.2533, 0.8804, 0.7174], ["Be", 0.5787, 0.0729, 0.3758], ["O", 0.8775, 0.2105, 0.4547], ["O", 0.5235, 0.5661, 0.3278], ["O", 0.5176, 0.6633, 0.694], ["O", 0.8705, 0.5567, 0.7303], ["Be", 0.4777, 0.5569, 0.3842], ["O", 0.0806, 0.9344, 0.3821], ["O", 0.36, 0.4158, 0.4108], ["O", 0.1481, 0.4197, 0.4683], ["Al", 0.2798, 0.745, 0.6993], ["O", 0.5332, 0.1523, 0.4131], ["Be", 0.7107, 0.2386, 0.6667], ["Be", 0.8867, 0.6958, 0.7552], ["O", 0.7396, 0.4279, 0.2827], ["O", 0.5726, 0.9272, 0.3855], ["Al", 0.7539, 0.0005, 0.3507], ["Al", 0.8408, 0.6191, 0.5859], ["Al", 0.2544, 0.9296, 0.365], ["Al", 0.8972, 0.3557, 0.6018], ["Be", 0.598, 0.3203, 0.3975], ["Al", 0.3844, 0.1994, 0.3062], ["O", 0.7101, 0.6409, 0.2622], ["O", 0.8185, 0.1421, 0.7766], ["Al", 0.7089, 0.4932, 0.6957], ["Be", 0.0063, 0.2753, 0.3374], ["O", 0.615, 0.8972, 0.7739], ["O", 0.0541, 0.0665, 0.6302], ["O", 0.7244, 0.8716, 0.6306], ["O", 0.5481, 0.6887, 0.4193], ["Be", 0.6297, 0.6956, 0.2992], ["Be", 0.0334, 0.7732, 0.2899], ["Be", 0.4819, 0.0052, 0.6617], ["Al", 0.3958, 0.6168, 0.529], ["O", 0.9342, 0.8083, 0.5953], ["Al", 0.5942, 0.4613, 0.2977], ["O", 0.045, 0.3224, 0.6137], ["O", 0.0222, 0.8152, 0.7913], ["Be", 0.6074, 0.5425, 0.7892], ["O", 0.6505, 0.2316, 0.5142], ["O", 0.326, 0.2445, 0.6841], ["Be", 0.2223, 0.5052, 0.7505], ["O", 0.7548, 0.6157, 0.6457], ["O", 0.6918, 0.5354, 0.5454], ["Al", 0.4626, 0.2598, 0.6429], ["O", 0.3145, 0.6705, 0.7552], ["Be", 0.8427, 0.8005, 0.2913], ["Al", 0.4955, 0.7151, 0.7588], ["Al", 0.5805, 0.1142, 0.5674], ["O", 0.5523, 0.126, 0.8053], ["O", 0.0281, 0.2166, 0.7081], ["O", 0.2279, 0.5532, 0.5596], ["Al", 0.7163, 0.9243, 0.5647], ["O", 0.1515, 0.7738, 0.326], ["Be", 0.9436, 0.4727, 0.7213], ["O", 0.7647, 0.6524, 0.7986], ["O", 0.8891, 0.3629, 0.6762], ["O", 0.0507, 0.431, 0.7499], ["O", 0.0091, 0.9106, 0.2788], ["O", 0.7283, 0.2099, 0.6082], ["H", 0.207, 0.035, 0.2229], ["H", 0.3078, 0.9964, 0.2518], ["H", 0.0141, 0.6075, 0.2344], ["H", 0.4557, 0.3207, 0.2201], ["H", 0.3974, 0.1009, 0.8107], ["H", 0.9572, 0.8591, 0.9216], ["H", 0.5684, 0.427, 0.8639], ["H", 0.5949, 0.225, 0.8124]]}, "structure_after_r2scan": {"lattice_angstrom": [[11.0, 0.0, 0.0], [-5.5, 9.526, 0.0], [0.0, 0.0, 25.726]], "sites_fractional": [["Mo", 0.1126, 0.6495, 0.0673], ["S", 0.78, 0.3155, 0.0064], ["S", 0.7796, 0.3164, 0.128], ["Mo", 0.2796, 0.9828, 0.0672], ["S", 0.9464, 0.6487, 0.0061], ["S", 0.9448, 0.6489, 0.127], ["Mo", 0.1127, 0.1495, 0.0674], ["S", 0.7776, 0.8162, 0.007], ["S", 0.78, 0.8159, 0.1283], ["Mo", 0.2796, 0.4831, 0.0677], ["S", 0.9459, 0.1492, 0.0069], ["S", 0.9466, 0.1497, 0.1283], ["Mo", 0.4462, 0.8163, 0.0677], ["S", 0.1132, 0.4828, 0.0068], ["S", 0.1125, 0.4832, 0.1283], ["Mo", 0.4463, 0.3161, 0.0673], ["S", 0.1129, 0.9832, 0.0064], ["S", 0.1113, 0.9812, 0.1274], ["Mo", 0.6127, 0.6496, 0.0676], ["S", 0.2795, 0.3166, 0.0068], ["S", 0.2797, 0.316, 0.1282], ["Mo", 0.7795, 0.9828, 0.0678], ["S", 0.4459, 0.6496, 0.007], ["S", 0.4464, 0.6497, 0.1285], ["Mo", 0.6132, 0.1495, 0.0672], ["S", 0.2798, 0.8161, 0.0068], ["S", 0.2789, 0.8165, 0.1283], ["Mo", 0.7794, 0.4824, 0.0668], ["S", 0.4465, 0.1496, 0.0065], ["S", 0.447, 0.1495, 0.1278], ["Mo", 0.9451, 0.8153, 0.0667], ["S", 0.6125, 0.4831, 0.0065], ["S", 0.6135, 0.4827, 0.1279], ["Mo", 0.9464, 0.3162, 0.0675], ["S", 0.6129, 0.9822, 0.0069], ["S", 0.613, 0.9832, 0.1284], ["Be", 0.0339, 0.1725, 0.5896], ["Be", 0.0393, 0.3082, 0.4355], ["Al", 0.5481, 0.7688, 0.6397], ["Al", 0.4487, 0.7845, 0.4201], ["O", 0.4468, 0.8461, 0.6606], ["O", 0.8426, 0.966, 0.4088], ["O", 0.4621, 0.1018, 0.6185], ["Be", 0.2505, 0.4688, 0.4176], ["Al", 0.5023, 0.1823, 0.4743], ["O", 0.3549, 0.2151, 0.4785], ["Al", 0.4404, 0.4656, 0.6858], ["Al", 0.8915, 0.7994, 0.8364], ["O", 0.4971, 0.5917, 0.8014], ["O", 0.5394, 0.405, 0.8295], ["Be", 0.8814, 0.4862, 0.4225], ["O", 0.4255, 0.023, 0.517], ["Be", 0.8408, 0.5925, 0.2706], ["Be", 0.069, 0.9613, 0.5922], ["O", 0.311, 0.8435, 0.408], ["Be", 0.2553, 0.3042, 0.374], ["O", 0.6443, 0.3298, 0.6704], ["O", 0.4688, 0.3406, 0.2536], ["Be", 0.5471, 0.5183, 0.5661], ["Al", 0.8409, 0.8036, 0.6514], ["O", 0.1688, 0.6057, 0.6604], ["Al", 0.8858, 0.0658, 0.4827], ["Be", 0.2882, 0.9542, 0.551], ["Al", 0.1209, 0.3864, 0.5355], ["Al", 0.1967, 0.9379, 0.7651], ["O", 0.2745, 0.4515, 0.7], ["O", 0.5777, 0.9497, 0.5657], ["O", 0.8945, 0.0801, 0.5547], ["O", 0.8917, 0.9455, 0.8058], ["O", 0.745, 0.8536, 0.3104], ["O", 0.8478, 0.4674, 0.4787], ["O", 0.2364, 0.1975, 0.3315], ["Be", 0.4411, 0.3876, 0.4661], ["Al", 0.0972, 0.3934, 0.6767], ["Be", 0.2493, 0.1789, 0.7888], ["O", 0.7403, 0.8849, 0.4989], ["O", 0.4479, 0.4887, 0.5129], ["O", 0.5777, 0.4809, 0.7307], ["Be", 0.9807, 0.9478, 0.4256], ["O", 0.3846, 0.0509, 0.3194], ["O", 0.8986, 0.8246, 0.7148], ["O", 0.4872, 0.4247, 0.6199], ["O", 0.3008, 0.6157, 0.3904], ["Al", 0.1621, 0.6449, 0.5925], ["O", 0.8759, 0.7711, 0.4357], ["O", 0.269, 0.319, 0.8002], ["Al", 0.73, 0.799, 0.4404], ["Be", 0.9743, 0.9363, 0.7573], ["O", 0.5269, 0.3316, 0.3442], ["O", 0.7213, 0.1468, 0.3366], ["O", 0.981, 0.3861, 0.3173], ["O", 0.0211, 0.6217, 0.4061], ["Be", 0.4111, 0.4317, 0.8162], ["O", 0.9702, 0.5581, 0.5917], ["O", 0.5871, 0.3908, 0.4523], ["Al", 0.8061, 0.3361, 0.3242], ["O", 0.1849, 0.0076, 0.5517], ["Al", 0.1523, 0.159, 0.6878], ["O", 0.9053, 0.7914, 0.9016], ["O", 0.7724, 0.3964, 0.383], ["O", 0.9919, 0.6697, 0.2437], ["O", 0.0457, 0.0615, 0.4683], ["O", 0.1579, 0.249, 0.546], ["O", 0.9468, 0.3516, 0.5357], ["Be", 0.9725, 0.2557, 0.7523], ["Al", 0.185, 0.6777, 0.3781], ["Al", 0.0662, 0.0476, 0.3262], ["O", 0.2732, 0.0864, 0.2353], ["O", 0.3066, 0.078, 0.8071], ["O", 0.5266, 0.6752, 0.5815], ["O", 0.8947, 0.7025, 0.3261], ["Al", 0.9677, 0.7413, 0.3871], ["O", 0.1318, 0.0575, 0.7458], ["Al", 0.1943, 0.1389, 0.5096], ["O", 0.9529, 0.1163, 0.326], ["Be", 0.7097, 0.4612, 0.4936], ["O", 0.1243, 0.3224, 0.383], ["O", 0.2727, 0.8133, 0.5677], ["Be", 0.7889, 0.9902, 0.7898], ["Be", 0.4277, 0.875, 0.5307], ["O", 0.6236, 0.0968, 0.6964], ["Be", 0.8305, 0.3187, 0.4952], ["Al", 0.6475, 0.0744, 0.7612], ["O", 0.4266, 0.7638, 0.4902], ["O", 0.2624, 0.8822, 0.7175], ["Be", 0.5961, 0.0785, 0.3771], ["O", 0.8882, 0.2143, 0.4536], ["O", 0.5358, 0.5708, 0.3256], ["O", 0.5297, 0.6669, 0.6944], ["O", 0.8812, 0.5594, 0.7308], ["Be", 0.4911, 0.5614, 0.3825], ["O", 0.0923, 0.9415, 0.3812], ["O", 0.3711, 0.4216, 0.4093], ["O", 0.1593, 0.4232, 0.4678], ["Al", 0.2911, 0.7487, 0.6988], ["O", 0.5382, 0.1538, 0.4109], ["Be", 0.7226, 0.2426, 0.6661], ["Be", 0.897, 0.6977, 0.7563], ["O", 0.753, 0.4339, 0.2818], ["O", 0.5867, 0.9324, 0.3861], ["Al", 0.7658, 0.0038, 0.35], ["Al", 0.8516, 0.6227, 0.5854], ["Al", 0.2714, 0.9383, 0.3632], ["Al", 0.9088, 0.3603, 0.6011], ["Be", 0.607, 0.3236, 0.3949], ["Al", 0.3901, 0.205, 0.3035], ["O", 0.725, 0.6471, 0.2605], ["O", 0.8302, 0.1464, 0.7766], ["Al", 0.7204, 0.4966, 0.6957], ["Be", 0.0161, 0.279, 0.3356], ["O", 0.626, 0.9011, 0.7741], ["O", 0.0676, 0.0719, 0.6296], ["O", 0.7351, 0.8746, 0.6301], ["O", 0.5616, 0.6924, 0.4181], ["Be", 0.6419, 0.7007, 0.2969], ["Be", 0.0463, 0.7782, 0.2906], ["Be", 0.4959, 0.0088, 0.6604], ["Al", 0.4069, 0.62, 0.529], ["O", 0.9441, 0.812, 0.5949], ["Al", 0.6064, 0.4653, 0.2955], ["O", 0.0561, 0.3265, 0.6129], ["O", 0.0321, 0.8178, 0.7923], ["Be", 0.6178, 0.5456, 0.7894], ["O", 0.6605, 0.2342, 0.5124], ["O", 0.3378, 0.2472, 0.6853], ["Be", 0.2339, 0.5097, 0.7496], ["O", 0.7655, 0.618, 0.6452], ["O", 0.7022, 0.5388, 0.5447], ["Al", 0.4737, 0.2619, 0.644], ["O", 0.3263, 0.6743, 0.7546], ["Be", 0.8535, 0.805, 0.2903], ["Al", 0.5069, 0.7189, 0.7591], ["Al", 0.5915, 0.1195, 0.5664], ["O", 0.5639, 0.1304, 0.8045], ["O", 0.0392, 0.2194, 0.7076], ["O", 0.2386, 0.5572, 0.5589], ["Al", 0.729, 0.9306, 0.5646], ["O", 0.1622, 0.7786, 0.3272], ["Be", 0.9543, 0.4753, 0.7213], ["O", 0.7751, 0.655, 0.7998], ["O", 0.9006, 0.3666, 0.6757], ["O", 0.0626, 0.4343, 0.7494], ["O", 0.0216, 0.9169, 0.2782], ["O", 0.7393, 0.2163, 0.6071], ["H", 0.1713, 0.0242, 0.24], ["H", 0.3098, 0.0225, 0.2366], ["H", 0.0318, 0.6096, 0.2407], ["H", 0.4373, 0.3379, 0.2187], ["H", 0.4072, 0.1032, 0.8109], ["H", 0.9719, 0.8672, 0.9228], ["H", 0.579, 0.4288, 0.8638], ["H", 0.6057, 0.2292, 0.8121]]}, "definitions": "The barrier for holes is the channel's valence edge less the insulator's, and that for electrons is the insulator's conduction edge less the channel's. By our own rule, the glass's valence edge passes over one filled level for every 20 anions, which in oxides usually puts it 0.2 to 0.7 eV under the highest, and with nitrogen can put it further. Its conduction edge passes over up to as many empty levels that are spread over fewer than ten atoms.", "run_times": ["r²SCAN and HSE06 on the channel in our DFT code, 2 runs (3 to 12 atoms): 8 to 30 s each on 16 vCPUs (AMD EPYC, Intel Xeon).", "melt, quench and vibrations of the glass with PET-MAD, 6 runs (135 atoms): 2,128 to 3,064 s each on 4 vCPUs (AMD EPYC).", "r²SCAN relaxation of the glass in our DFT code, 6 runs (135 atoms): 170 to 282 s each on 16 vCPUs (AMD EPYC, Intel Xeon).", "levels of the glass in our DFT code, once with HSE06 and twice with dielectric-dependent PBE0, 6 runs (135 atoms): 142 to 281 s each on 16 vCPUs (AMD EPYC, Intel Xeon).", "melt and quench of the film with PET-MAD, 16 runs (156 atoms): 2,187 to 2,995 s each on 4 vCPUs (AMD EPYC).", "relaxation of the sheet on the film with PET-MAD and D3, 16 runs (192 atoms): 535 to 878 s each on 4 vCPUs (AMD EPYC).", "r²SCAN+rVV10 relaxation of the stack in our DFT code, 16 runs (192 atoms): 55 to 105 s each on 16 vCPUs (AMD EPYC, Intel Xeon)."]}